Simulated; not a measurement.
{"formula": "Na2Ag3Br8", "space_group": "C2/m", "property": "Bader charges", "method": {"name": "r²SCAN+rVV10, with Bader's analysis of the density", "program": "our DFT code", "known_error": "In our tests on over 100 crystals, our DFT code's and VASP's mean charges of an element differed by 0.01 e in the median, and by about 0.3 e at most, in perchlorates, where our DFT code's match a calculation with all the electrons."}, "notes": ["Sites are numbered by element in the order of the structure's list, and are given only where an element's atoms differ by 0.05 e or more.", "A Bader charge is not an oxidation state: in a salt it's usually smaller, and in an alloy it also counts how the atoms share the space.", "Our own script averages the atoms' charges, and gives any maximum of the density on a bond between two like atoms of a non-metal or metalloid to those atoms.", "Electrons between the atoms, as in an electride, count as an atom's unless the density has a maximum there.", "The remaining notes are on the crystal's structure and ground state.", "Without a U, r²SCAN+rVV10 can turn an insulating oxide or halide with moments into a metal.", "r²SCAN+rVV10 can give a metal moments that are too large, or that the real one lacks, and can choose the wrong order."], "caution": "The crystal's structure or ground state is in some doubt; see the notes after the results.", "values": {"mean_charges_e": {"Na": 0.88, "Ag": 0.65, "Br": -0.46}, "charges_of_unlike_sites_e": {"Ag1": 0.69, "Ag2": 0.63, "Br1": -0.42, "Br2": -0.41, "Br3": -0.51}, "mean_basin_volumes_Å3": {"Na": 10.2, "Ag": 18.3, "Br": 36.6}}, "structure": {"cell": {"a": 14.009, "b": 7.459, "c": 7.399, "beta": 105.53}, "sites": [["Na", "4i", 0.2604, 0, 0.827], ["Ag", "2a", 0, 0, 0], ["Ag", "4h", 0, 0.2546, 0.5], ["Br", "4i", 0.1208, 0, 0.4448], ["Br", "4i", 0.3703, 0, 0.5268], ["Br", "8j", 0.1105, 0.2424, 0.9203]], "relaxed_in": "r²SCAN+rVV10", "starting_structure": "a calculated one from the Alexandria database"}, "ground_state": {"method": "r²SCAN+rVV10", "program": "our DFT code", "energy_above_hull_meV_per_atom": 54, "magnetic_order": "ferromagnetic", "kind_of_order_is_decided_in_this_method": false}, "notes_on_the_results": {"notes": ["The remaining notes are on the crystal's structure and ground state.", "The magnetic order is undecided, since the lowest states are too close to rank with confidence."]}, "run_times": {"this_property": ["Our DFT code, r²SCAN+rVV10 single point with Bader charges (13 atoms, 280 k-points, spin-polarised): 91 s on 16 vCPUs (Intel Xeon)."]}}